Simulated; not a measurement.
{"formula": "Ba3Ag4Bi4", "space_group": "Immm", "property": "Bader charges", "method": {"name": "r²SCAN+rVV10, with Bader's analysis of the density", "program": "our DFT code", "known_error": "In our tests on over 100 crystals, our DFT code's and VASP's mean charges of an element differed by 0.01 e in the median, and by about 0.3 e at most, in perchlorates, where our DFT code's match a calculation with all the electrons."}, "notes": ["Sites are numbered by element in the order of the structure's list, and are given only where an element's atoms differ by 0.05 e or more.", "A Bader charge is not an oxidation state: in a salt it's usually smaller, and in an alloy it also counts how the atoms share the space.", "Our own script averages the atoms' charges, and gives any maximum of the density on a bond between two like atoms of a non-metal or metalloid to those atoms.", "Electrons between the atoms, as in an electride, count as an atom's unless the density has a maximum there.", "The values leave out spin–orbit coupling."], "values": {"mean_charges_e": {"Ba": 1.25, "Ag": -0.22, "Bi": -0.72}, "charges_of_unlike_sites_e": {"Bi1": -0.85, "Bi2": -0.59}, "mean_basin_volumes_Å3": {"Ba": 28.0, "Ag": 23.9, "Bi": 36.7}}, "structure": {"cell": {"a": 5.152, "b": 7.645, "c": 16.569}, "sites": [["Ba", "2a", 0, 0, 0], ["Ba", "4j", 0.5, 0, 0.3668], ["Ag", "8l", 0, 0.315, 0.3317], ["Bi", "4h", 0, 0.1976, 0.5], ["Bi", "4i", 0, 0, 0.218]], "relaxed_in": "r²SCAN+rVV10", "starting_structure": "a calculated one, made by putting other elements into a structure from the Materials Project or the Crystallography Open Database and relaxing it with the learned potential PET-OMat"}, "ground_state": {"method": "r²SCAN+rVV10", "program": "our DFT code", "energy_above_hull_meV_per_atom": 17, "magnetic_order": "none"}, "run_times": {"this_property": ["Our DFT code, r²SCAN+rVV10 single point with Bader charges (11 atoms, 320 k-points): 20 s on 16 vCPUs (AMD EPYC)."]}}